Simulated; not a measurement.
{"formula": "NiAg2Zn5", "space_group": "I4/mmm", "property": "optical response and colour of a metal", "method": {"name": "r²SCAN", "program": "dft", "known_error": "In our tests on 21 metals, its reflectance near 633 nm missed the measured one by 4 percentage points in the median, but by 19 to 28 in copper, TiN and AuAl₂, and in an earlier test by 38 in VN."}, "notes": ["The spectrum is that of independent particles, without local fields or spin–orbit coupling. The free electrons' damping isn't calculated, but taken as 0.1 eV. The transitions between bands are smeared by 0.1 eV, and their lifetimes, which would smooth peaks and dips, are left out.", "A reflectance is a flat surface's at normal incidence, and the colour is that of its mirror reflection in daylight. They and ε are means over polarisations. The film is free-standing and has that mean ε, and the sunlight is AM1.5G. The sphere is far smaller than the wavelength, and a value for a range is a mean over photon energy.", "r²SCAN puts the filled d bands of Ag too high, so any transitions from them begin too low, in a true metal by some tenths of an eV.", "The lowest plasmon is taken as the first energy at which ε₁ rises through zero with an ε₂ under 2, or under 5 if that zero is sharp. The strongest peak of energy loss can lie far higher. Over 8 eV ε₁ often grazes zero, so the plasmon can be many eV wide, and another zero could have counted. Its energy hasn't been tested against measurement."], "structure": {"cell": {"a": 3.967, "c": 14.323}, "sites": [["Ni", "2a", 0, 0, 0], ["Ag", "4e", 0, 0, 0.2448], ["Zn", "2b", 0, 0, 0.5], ["Zn", "8g", 0, 0.5, 0.1132]], "relaxed_in": "r²SCAN", "starting_structure": "a calculated one from the Alexandria database"}, "values": {"unscreened_plasma_energy_of_free_electrons_eV": 7.51, "least_unscreened_plasma_energy_over_polarisations_eV": 6.72, "polarisation_of_plasmon_and_onset": "across c", "lowest_plasmon_eV": 11.46, "interband_onset_eV": null, "reflectance_percent": {"450 nm": 60, "550 nm": 57, "633 nm": 57, "650 nm": 58}, "permittivity_at_633_nm": {"ε1": -5.9, "ε2": 16}, "interband_ε2": {"0.5 eV": 65, "0.75 eV": 29, "1 eV": 20, "1.25 eV": 16, "1.5 eV": 12, "2 eV": 15, "3 eV": 13, "5 eV": 5.1}, "plasmonic_quality_−ε1/ε2_at_633_nm": 0.38, "colour_CIELAB": {"L*": 81, "a*": 0, "b*": -2, "C*": 2}, "sunlight_absorbed_by_an_opaque_piece_percent": 27, "daylight_through_a_10_nm_film_percent": 25, "width_of_hyperbolic_range_eV": 0.0, "absorption_of_a_small_sphere_in_water_um2_per_um3": {"400 to 700 nm": 17, "700 to 1350 nm": 3.9}, "mean_interband_ε2_from_800_to_2500_nm": 24}, "ground_state": {"method": "r²SCAN", "program": "dft", "energy_above_hull_meV_per_atom": 47, "magnetic_order": "none"}, "notes_on_the_results": {"notes": ["The free electrons' plasma energy is 7.51 eV (7.9 across c and 6.7 along c). The plasmon is given for light polarised across c, where the crystal conducts best. With the transitions between bands, the lowest plasmon lies at 11.46 eV, where that polarisation's ε₁ rises through zero and ε₂, with the free electrons' part, is 1.4.", "Up to 8 eV, the mean ε₂ of the transitions between bands has a local peak of 17 at 2.4 eV. For light polarised across c, the ε₂ of the transitions between bands is already over 1 at 0.3 eV, the lowest energy that is looked at, so no onset is given. A clear window, in which it stays under 1 just above the plasmon, is looked for only where the plasmon lies under 5 eV.", "At 633 nm, by axis, ε is −3.4 + 13i across c and −11 + 21i along c. Depending on the polarisation, it reflects 53% across c and 66% along c, a contrast of 13 points.", "The absorption of a small sphere of it in water has no strong, clear peak between 0.5 and 5 eV, but rises to 100 μm² per μm³ by 5 eV. The sphere's plasmon needs ε₁ near −3.5 and a small ε₂."]}, "run_times": {"this_property": ["r²SCAN single point with independent-particle optics (8 atoms, 512 k-points, 101 bands, k·p interpolation between the k-points): 78 s on 4 vCPUs (AMD EPYC)."]}}